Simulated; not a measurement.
{"formula": "C8H20I4N2Pb", "space_group": "P2_1/c", "property": "spin–orbit splittings at the band edges", "method": {"name": "r²SCAN with spin–orbit coupling", "program": "dft", "known_error": "In our tests on 11 semiconductors with no atom heavier than tellurium, r²SCAN's split-off energies were typically 5% under the measured ones (in Carrier and Wei, arXiv:cond-mat/0403409), while its gaps are usually too narrow, and its spin splittings have had only one test against measurement (Sakano et al., arXiv:1205.3005)."}, "notes": ["The bands, and so the gap, were made self-consistent with spin–orbit coupling, with no atom moved.", "The crystal has an inversion, which with time reversal keeps every level twofold, so no band's spins are split.", "Coordinates of k are in the reciprocal axes of the conventional cell.", "The remaining notes are on the crystal's structure and ground state.", "Without spin–orbit coupling, the gap in r²SCAN+rVV10 of a halide of Tl or Pb is typically about 10% too narrow.", "With spin–orbit coupling a gap in r²SCAN+rVV10 is usually too narrow, so it needn't be nearer the real one than the gap without."], "caution": "The crystal's structure or ground state is in some doubt; see the notes after the results.", "structure": {"cell": {"a": 12.09, "b": 8.662, "c": 8.779, "beta": 96.49}, "sites": [["N", "4e", 0.2113, 0.0814, 0.624], ["H", "4e", 0.1275, 0.0608, 0.6184], ["H", "4e", 0.2226, 0.1898, 0.5787], ["H", "4e", 0.2101, 0.5726, 0.9396], ["H", "4e", 0.2409, 0.0834, 0.7394], ["H", "4e", 0.2751, 0.6429, 0.1169], ["H", "4e", 0.3623, 0.1057, 0.4138], ["H", "4e", 0.3768, 0.662, 0.8198], ["H", "4e", 0.4194, 0.1696, 0.6879], ["H", "4e", 0.4467, 0.7186, 0.998], ["H", "4e", 0.4703, 0.5195, 0.2209], ["Pb", "2a", 0, 0, 0], ["C", "4e", 0.2667, 0.5425, 0.0411], ["C", "4e", 0.3781, 0.0111, 0.4972], ["C", "4e", 0.4329, 0.6212, 0.9181], ["C", "4e", 0.4563, 0.0713, 0.6335], ["I", "4e", -0.0032, 0.6854, 0.187], ["I", "4e", 0.2687, 0.0229, 0.0268]], "relaxed_in": "r²SCAN+rVV10", "starting_structure": "a measured one from the Crystallography Open Database"}, "values": {"r²SCAN_gap_without_the_coupling_eV": 2.45, "r²SCAN_gap_with_the_coupling_eV": 1.54, "valence_top_at": "zone-boundary point k = (0.5, 0, 0)", "conduction_bottom_at": "zone-boundary point k = (0.5, 0, 0)", "valence_spin_splitting_meV": 0, "valence_spin_splitting_coefficient_α_eV_Å": 0, "conduction_spin_splitting_meV": 0, "conduction_spin_splitting_coefficient_α_eV_Å": 0}, "ground_state": {"method": "r²SCAN+rVV10", "program": "dft", "energy_above_hull_meV_per_atom": 44, "magnetic_order": "none"}, "notes_on_the_results": {"notes": ["Without the coupling, neither edge is a threefold level that lies clear of the other bands, so no split-off energy is given.", "The remaining notes are on the crystal's structure and ground state.", "The ground state's band edges weren't searched for again with spin–orbit coupling, so its gap with that may be too wide."]}, "run_times": {"this_property": ["r²SCAN single point, 2 runs (70 atoms): 11 s (12 k-points) and 21 s (48 k-points) on 16 vCPUs (AMD EPYC).", "r²SCAN single point with band energies, 2 runs (70 atoms, 12 k-points): 16 s (bands at 10 k-points) and 36 s (bands at 49 k-points) on 16 vCPUs (AMD EPYC).", "r²SCAN+SOC single point with band energies (70 atoms, 12 k-points, with a search for the band edges over many further k-points): 36 s on 16 vCPUs (AMD EPYC).", "Together these used 32 vCPU-minutes."]}}